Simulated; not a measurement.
{"formula": "Ga2Se5", "space_group": "C2/m", "property": "point defect", "of": {"defect": "Ga vacancy"}, "method": {"name": "HSE06 supercell at one k-point, with the atoms held where r²SCAN+rVV10 left them after a search in PBEsol, and corrected for its size", "program": "VASP 6.6.1, with our DFT code for the band gap and the permittivities, and pydefect 0.10.1 for the correction", "known_error": "This sort of defect wasn't checked systematically, but donors' levels deeper than 0.1 eV were 0.3 eV from measured ones on average, and anion vacancies' 0.5 eV."}, "notes": ["Only the nearest neighbours are listed, so longer bonds may be left out.", "The remaining notes are on the crystal's structure and ground state.", "The gap in r²SCAN+rVV10 is typically 20 to 30% too narrow, by our tests."], "caution": "Some of these results are doubtful; see the notes after them.", "values": {"host_band_gap_eV": 1.86, "stable_charges": null, "transition_levels": [{"charges": "0/-3", "above_valence_band_eV": null, "below_conduction_band_eV": null}]}, "structure": {"cell": {"a": 12.459, "b": 3.781, "c": 9.109, "beta": 125.78}, "sites": [["Ga", "4i", 0.3789, 0, 0.6026], ["Se", "2a", 0, 0, 0], ["Se", "4i", 0.1797, 0, 0.6031], ["Se", "4i", 0.4145, 0, 0.115]], "relaxed_in": "r²SCAN+rVV10", "starting_structure": "a calculated one from the Open Quantum Materials Database"}, "ground_state": {"method": "r²SCAN+rVV10", "program": "our DFT code", "energy_above_hull_meV_per_atom": 33, "magnetic_order": "none"}, "notes_on_the_results": {"notes": ["By its imaginary polar vibration the perfect crystal would distort at 0 K, and these numbers are for the undistorted form.", "Charges from +3 to −3 were calculated, in a supercell of 56 atoms whose images lie 11.8 Å apart. There, at one mean-value k-point, away from Γ, VASP relaxed 25 defect structures with PBEsol, and then, with r²SCAN+rVV10, the best at each charge that the defect held. A relaxation stops, often at its first step in the second functional, once it is predicted to gain under 4 meV more in the first or 8 meV in the second, and that gain is counted. One that runs out of steps may have up to 50 meV left. The size correction (after Kumagai and Oba) uses a static permittivity taken as 7 to over 200 by axis. In our DFT code's perturbation theory with r²SCAN a polar vibration is imaginary, at 71i cm⁻¹, so the crystal has no static permittivity of its own, and that vibration is taken as real and very soft.", "VASP then ran HSE06 on seven of the defect's structures and on the perfect cell, with the atoms held. Those are the states that were stable in r²SCAN or might become so, and the hybrid hasn't tested any other charge. The valence-band top is the perfect cell's highest level, moved by r²SCAN's step from its k-point to the true top, and the gap of 1.9 eV is HSE06's by our DFT code.", "The study in r²SCAN has these doubts. The charge +1 may be stable, since it gives way only to a state with a further hole in a wide orbital, which so small a cell favours. So its energy and levels aren't settled. At a charge of −1 the search missed a lower structure, that of the next charge, so its energy and levels aren't settled. That charge may be the lowest in mid-gap, so the energy there isn't settled. Two or more of the vacancy's holes can bond the anions around it in many ways, and the search began from few of those. In our tests on cations' vacancies a wider one lowered some states by over 1 eV, and changed the stable charges of 25 of 38, mostly by adding a positive one low in the gap. So at the charges that hold that many holes the energy may be too high, and a stable charge or a level may be missing or wrong. Whether a charge more positive than −2 is stable isn't known, since that turns on an energy that this method can't give. The hybrid ran only on its structures, so a level beside a charge of +1 and −1 isn't settled here either.", "A carrier is widely spread in the hybrid. In so small a cell its exchange with itself and the size correction then make its level too deep, so that isn't settled.", "A charge of +2 isn't counted, since its last carriers are probably the band's own, which only so small a cell holds near the defect.", "As the Fermi level rises through the gap, the defect's charge seems to go from +2 to 0, then −3. (+2/0) isn't settled, and came out 0.47 eV above the valence-band top and 1.39 eV below the conduction-band bottom. It takes more than one electron at once (negative U), and there the charge +1 lies 0.45 eV higher. (0/−3) isn't settled: at a charge of −2, its hole might trap itself in so polar a crystal, and no distortion that would trap it was calculated. Whatever that state's energy, the charges −1 and −3 cross 0.81 eV above the valence-band top and 1.04 eV below the conduction-band bottom. The charge of 0 may not be stable at all, since the state at a charge of −2 may lie lower.", "Counting from the valence-band top, the study from r²SCAN+rVV10's energies, in the same gap, has (+2/0) unsettled at 0.42 eV; (0/−3) unsettled at 0.71 eV. That study's energy at a charge of 0 isn't plain r²SCAN's, whose self-interaction tends to spread a carrier. The trapped hole's energy is taken from its orbital, as calculated in the same structure without that carrier. Not all of that study's levels are settled.", "At a charge of 0, with one unpaired electron and 60% of the atoms' spin on three Se, one Se atom nearby moves 1.8 Å towards the site, and then has 2 Se at 2.41 Å. At a charge of +2, with one unpaired electron and 49% of the atoms' spin on six Se, one Se atom nearby moves 2.2 Å, into the empty site, and then has 2 Se at 2.40 Å. At a charge of −3, its 4 nearest Se (at first 2.34 to 2.49 Å away) move by up to 0.4 Å outwards and 0.1 Å inwards.", "At a charge of +2 a carrier has a wide orbital, which in so small a cell gains up to 0.09 eV too much by exchange with itself, so it may be bound that much less. With self-interaction taken out, the study in r²SCAN traps a hole 0.73 eV from the valence-band top, at a charge of 0. Methods can differ by half an eV or more on such a carrier, even on one structure.", "These further numbers aren't settled. By HSE06's own states, at +3, +2, +1, 0, −1 and −3, (0/−3) lies 0.88 eV above the valence-band top.", "The remaining notes are on the crystal's structure and ground state.", "An estimate puts this formula's other structure higher. It rests on a stored DFT result in our DFT code's r²SCAN+D4, shifted by a fit to the scale of our DFT code's r²SCAN+rVV10. Only the shift depends on a structure that a learned potential relaxed."]}, "run_times": {"this_property": ["Our DFT code, r²SCAN single point, 2 runs (7 atoms): 4 s (60 k-points) and 11 s (225 k-points) on 4 vCPUs.", "Our DFT code, r²SCAN single point with band energies, 4 runs (7 atoms): from 5 s (60 k-points, bands at 30 k-points) to 13 s (60 k-points, bands at 35 k-points) on 4 vCPUs, summing to 42 s.", "Our DFT code, HSE06 single point with band energies (7 atoms, 108 k-points, bands at 9 k-points): 2.7 min on 16 vCPUs (AMD EPYC).", "Our DFT code, r²SCAN DFPT Γ-point phonons, permittivity and Born charges with their ground state (7 atoms, 108 k-points, further k-points of its own for the field's response): 49 s on 16 vCPUs (AMD EPYC).", "pydefect, finite-size charge corrections, 45 runs: 2 to 5 s each on 4 vCPUs, summing to 2.5 min.", "Its runs, timed or not, include those on the perfect crystal, and the semilocal search for the defect's structures."]}}